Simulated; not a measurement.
{"molecule": "Y(vinyl)3", "what": "How trivinylyttrium ionises, takes up an electron and breaks into ions, in the gas", "formula": "C6H9Y", "ligands": {"vinyl": "vinyl"}, "about": "Each species is calculated as one molecule in vacuum, in its lowest form found. Molecules are chosen to fill series, and some have never been made.", "note": "Y(vinyl)3 has 3 further Y–C contacts at a bonding distance (2.63, 2.64 Å) and 3 further Y–H contacts at a bonding distance (2.33, 2.35 Å).", "series": ["The ions of M(vinyl)3, in the gas", "The ions of YX3, in the gas", "The ions of YH₃₋ₙ(vinyl)ₙ, in the gas", "The ions of Y(vinyl)₃₋ₙClₙ, in the gas", "Ions by the loss of vinyl from M(vinyl)3, in the gas", "Ions by the loss of X from YX3, in the gas"], "method": {"program": "PySCF 2.15.1, with density fitting. Our own code converges most of its orbitals, by direct minimisation, moves the atoms, and does some of its sums in a faster order.", "structures": "Relaxed in ωB97X-D3(BJ) and def2-TZVP (def2-SVP on C and H past 12 atoms), with core potentials beyond Kr, and with diffuse s and p functions for an anion. Differences of its forces gave the harmonic vibrations. Hirshfeld's charges and spins rest on spherical, spin-restricted Hartree–Fock atoms in their ground configurations, with fractional fillings.", "search": "A neutral's shapes, conformers and spins were searched with the learned potential OrbMol-v2, and then with DFT. Each ion was relaxed in its likely spins, first in def2-SVP, from the neutral's structure, from forms that the potential proposed and, with up to 8 atoms, from stretched and bent ones. It's the lowest form that any start reached, even if its bonds changed. Other isomers weren't searched for, and may lie lower.", "energies": "Differences of single points on those structures, with all electrons and scalar relativity (X2C), in x2c-TZVPPall with diffuse s, p and d functions (on H, x2c-TZVPall with a diffuse s). Each electronic state is the lowest found in ωB97X-D3(BJ), and the other methods start from it. Open shells are unrestricted, and so is a singlet where that was found to lower it. The main method is ωB97M-V, whose VV10 term is added after convergence, and B2GP-PLYP is a double hybrid. Each species has the spin that is lowest in ωB97M-V, unless all three other functionals put another lower. PBE0, and r²SCAN more so, tend to spread a hole or an extra electron too widely, which makes such ions too stable. An anion counts only if it holds its electron, in ωB97M-V and at its own structure, since the energy of one that doesn't depends on the basis.", "CCSD(T)": "On BHandHLYP's determinant of the same state, in x2c-QZVPPall with diffuse s to f functions (on H, x2c-TZVPPall with diffuse s and p). The empty orbitals are cut to the natural ones with fillings over about 10⁻⁴, and MP2 adds the rest. The valence is correlated, with the outer core of groups 1 to 12 and the filled d shell of groups 13 and 14. It isn't extrapolated to a complete basis.", "shared_terms": "Every method's value includes the same spin–orbit shift, from two-component X2C with Boettger's screening, in a split-valence basis, with 30% exact and 70% non-collinear Slater exchange, whose spin part is scaled where a transition metal's spin would otherwise change. In tests that scaling itself lowered a state by up to 0.14 eV (2% of an ionisation energy), and which states had it isn't recorded. The shift can also miss much of a degenerate level's lowering, which matters most in small radicals of heavy metals. Adiabatic values and thresholds are for 0 K, with the same unscaled zero-point energies. Vertical ones have none. An affinity is positive where the anion lies below the neutral.", "neutrals_whose_search_was_refined_in_PBE0-D3(BJ)_in_dft": ["Y(vinyl)3", "Y(vinyl)2", "C2H3"]}, "checks_against_measurements": ["On 24 measured vertical ionisation energies of transition metals' compounds (d⁰ and d¹⁰ halides and oxides, metallocenes and two carbonyls), ωB97M-V is off by a mean of 0.22 eV (2.3%), which passes the limit of 5% that was set beforehand, as do its trends. It had no case like this one, so this counts as unchecked.", "On 23 measured adiabatic ionisation energies of transition metals' compounds (small oxides, carbonyls, Cp compounds and three monofluorides), ωB97M-V is off by a mean of 0.22 eV (2.9%), which passes the limit of 5% that was set beforehand, as do its trends. It had no case like this one, so this counts as unchecked.", "On 36 measured adiabatic electron affinities of transition metals' compounds (mostly oxides and carbonyls, with only two halides), ωB97M-V is off by a mean of 0.20 eV (9.8%), which passes the limit of 12% that was set beforehand, as do its trends. It had no case like this one, so this counts as unchecked.", "On 14 measured vertical detachment energies (two thirds of them of metal halides' closed-shell anions), ωB97M-V is off by a mean of 0.13 eV (2.7%), but that is too few to judge. It gave no value for 1 more. Its mean signed error is -2.0%, and its largest is 0.22 eV. Its differences between related molecules are 17% off, and 5 of the 5 that are clearly not zero have the right sign. The other methods' mean errors are PBE0-D3(BJ) 11.1% on 14, r²SCAN-D4 15.0% on 14, B2GP-PLYP-D3(BJ) 5.4% on 14, CCSD(T) 1.2% on 14.", "On 16 measured thresholds of dissociative ionisation (of halomethanes, three hydrides and three carbonyls), ωB97M-V is off by a mean of 0.25 eV (2.1%), which passes the limit of 3% that was set beforehand, as do its trends. It had no case like this one, so this counts as unchecked.", "Vertical affinities and the other thresholds have no check of their own."], "check_of_the_search": "120 of these molecules, of up to 25 atoms, were drawn at random and calculated again from other starts, with twice the search. Of 63 main-group ones, 59 kept their ionisation energies and adiabatic affinity within 0.05 eV (about 0.5% of an ionisation energy), and in 1 a value changed by over 0.2 eV or only one search found the ion. Of 57 with a transition metal, 54 kept their ionisation energies and adiabatic affinity within 0.05 eV (about 0.5% of an ionisation energy), and in none a value changed by over 0.2 eV or only one search found the ion.", "check_in_a_second_code": "Psi4 1.11 repeated ωB97M-V's single points for 56 small molecules drawn at random, from its own first guess and with no search for the electronic state. Of 99 adiabatic ionisation energies and affinities, 88 agree within 0.02 eV (about 0.2% of an ionisation energy, or 1% of an affinity), and 9 differ by over 0.1 eV. In 8 of those Psi4's total energies are the higher, as they would be if it stopped in a higher state. The median difference is 0.3 meV. ", "ionisation": {"vertical_ionisation_energy": {"eV": {"ωB97M-V": 8.87, "PBE0-D3(BJ)": 8.4, "r²SCAN-D4": 8.09, "B2GP-PLYP-D3(BJ)": 8.62, "CCSD(T)": 8.8}, "agreement": "They agree on its sign, and span 0.78 eV (9% of ωB97M-V's).", "of_which_eV": {"spin–orbit": -0.01}}, "adiabatic_ionisation_energy": {"the_ion_is": "rearranged", "eV": {"ωB97M-V": 5.2, "PBE0-D3(BJ)": 4.82, "r²SCAN-D4": 4.87, "B2GP-PLYP-D3(BJ)": 5.12, "CCSD(T)": 5.28}, "agreement": "They agree on its sign, and span 0.46 eV (9% of ωB97M-V's).", "of_which_eV": {"zero-point": 0.14, "spin–orbit": 0.0}}, "the_ion's_relaxation_from_the_neutral's_structure_in_ωB97M-V_eV": -3.83, "the_orbital_that_is_emptied_in_ωB97M-V": {"percent_on": {"C 2p": 67, "H 1s": 10, "C 2s": 9, "Y 4d": 9}, "rms_radius_Å": 2.2, "without_that_electron_it_is_a": "doublet"}, "notes": ["Y(vinyl)3⁺ has 1 new C–C contact at a bonding distance (1.43 Å).", "A spectrum is unlikely to show the adiabatic value, since that form is so unlike the neutral, and a barrier may lie between them.", "In the search's def2-SVP, the lowest form with the neutral's bonds is a doublet 2.9 eV higher, which may not be a minimum."]}, "attachment": {"adiabatic_electron_affinity": {"eV": {"ωB97M-V": 0.2, "PBE0-D3(BJ)": 0.4, "r²SCAN-D4": 0.39, "B2GP-PLYP-D3(BJ)": 0.36, "CCSD(T)": 0.41}, "agreement": "They agree on its sign, and span 0.21 eV (105% of ωB97M-V's).", "of_which_eV": {"zero-point": 0.07, "spin–orbit": 0.0}}, "anion's_vertical_detachment_energy": {"eV": {"ωB97M-V": 0.67, "PBE0-D3(BJ)": 0.81, "r²SCAN-D4": 0.83, "B2GP-PLYP-D3(BJ)": 0.77, "CCSD(T)": 0.84}, "agreement": "They agree on its sign, and span 0.17 eV (25% of ωB97M-V's).", "of_which_eV": {"spin–orbit": 0.0}}, "the_extra_electron's_orbital_in_the_relaxed_anion_in_ωB97M-V": {"percent_on": {"Y 5s": 37, "Y 4d": 31, "C 2p": 4, "beyond the free atoms' filled and partly filled shells": 26}, "rms_radius_Å": 2.6, "without_that_electron_it_is_a": "singlet"}, "notes": ["At the neutral's structure, Y(vinyl)3⁻ isn't bound in these calculations, so no vertical affinity is given."]}, "breaking": {"a_threshold_is": "The least energy that an electron has to bring, for two parts at rest in their lowest forms. An ion can appear later than that, since no barrier or rate of breaking is calculated, and attachment happens only at the molecule's resonances, which aren't calculated either. A negative threshold means that the step gives out energy. To break a bond into neutrals or an ion pair, an electron usually has to excite the molecule first, which can take several eV more than the energy given. Only the breaks that are listed were calculated, and another, such as one within a ligand or the loss of H2 or HX, may need less.", "breaks": [{"parts": [{"species": "Y(vinyl)2", "name": "divinylyttrium", "spins": {"Y(vinyl)2": "doublet", "Y(vinyl)2⁺": "singlet", "Y(vinyl)2⁻": "singlet"}, "in_ωB97M-V_eV": {"adiabatic ionisation energy": 5.26, "adiabatic electron affinity": 0.7}, "notes": ["Y(vinyl)2 has 2 further Y–C contacts at a bonding distance (2.63, 2.67 Å) and 2 further Y–H contacts at a bonding distance (2.35, 2.39 Å)."]}, {"species": "C2H3", "name": "vinyl radical", "spins": {"C2H3": "doublet", "C2H3⁺": "singlet", "C2H3⁻": "singlet"}, "in_ωB97M-V_eV": {"adiabatic ionisation energy": 8.45, "adiabatic electron affinity": 0.7}}], "thresholds": [{"bond dissociation energy at 0 K": "Y(vinyl)3 → Y(vinyl)2 + C2H3", "eV": {"ωB97M-V": 3.59, "PBE0-D3(BJ)": 3.36, "r²SCAN-D4": 3.29, "B2GP-PLYP-D3(BJ)": 3.51, "CCSD(T)": 3.54}, "agreement": "They agree on its sign, and span 0.30 eV (8% of ωB97M-V's).", "of_which_eV": {"zero-point": -0.11, "spin–orbit": 0.0}}, {"dissociative ionisation": "e⁻ + Y(vinyl)3 → Y(vinyl)2⁺ + C2H3 + 2 e⁻", "eV": {"ωB97M-V": 8.85, "PBE0-D3(BJ)": 8.66, "r²SCAN-D4": 8.56, "B2GP-PLYP-D3(BJ)": 8.84, "CCSD(T)": 8.92}, "agreement": "They agree on its sign, and span 0.36 eV (4% of ωB97M-V's).", "of_which_eV": {"zero-point": -0.09, "spin–orbit": 0.0}, "dissociation_energy_of_Y(vinyl)3⁺_into_these_in_ωB97M-V_eV": 3.66}, {"dissociative ionisation": "e⁻ + Y(vinyl)3 → Y(vinyl)2 + C2H3⁺ + 2 e⁻", "eV": {"ωB97M-V": 12.05, "PBE0-D3(BJ)": 12.06, "r²SCAN-D4": 12.05, "B2GP-PLYP-D3(BJ)": 12.09, "CCSD(T)": 12.17}, "agreement": "They agree on its sign, and span 0.12 eV (1% of ωB97M-V's).", "of_which_eV": {"zero-point": -0.16, "spin–orbit": 0.0}, "dissociation_energy_of_Y(vinyl)3⁺_into_these_in_ωB97M-V_eV": 6.85}, {"dissociative attachment": "e⁻ + Y(vinyl)3 → Y(vinyl)2⁻ + C2H3", "eV": {"ωB97M-V": 2.89, "PBE0-D3(BJ)": 2.76, "r²SCAN-D4": 2.79, "B2GP-PLYP-D3(BJ)": 2.81, "CCSD(T)": 2.64}, "agreement": "They agree on its sign, and span 0.25 eV (9% of ωB97M-V's).", "of_which_eV": {"zero-point": -0.15, "spin–orbit": 0.0}, "dissociation_energy_of_Y(vinyl)3⁻_into_these_in_ωB97M-V_eV": 3.1}, {"dissociative attachment": "e⁻ + Y(vinyl)3 → Y(vinyl)2 + C2H3⁻", "eV": {"ωB97M-V": 2.89, "PBE0-D3(BJ)": 2.84, "r²SCAN-D4": 2.83, "B2GP-PLYP-D3(BJ)": 2.91, "CCSD(T)": 2.88}, "agreement": "They agree on its sign, and span 0.08 eV (3% of ωB97M-V's).", "of_which_eV": {"zero-point": -0.14, "spin–orbit": 0.0}, "dissociation_energy_of_Y(vinyl)3⁻_into_these_in_ωB97M-V_eV": 3.1}, {"ion pair": "e⁻ + Y(vinyl)3 → Y(vinyl)2⁺ + C2H3⁻ + e⁻", "eV": {"ωB97M-V": 8.15, "PBE0-D3(BJ)": 8.13, "r²SCAN-D4": 8.1, "B2GP-PLYP-D3(BJ)": 8.24, "CCSD(T)": 8.25}, "agreement": "They agree on its sign, and span 0.15 eV (2% of ωB97M-V's).", "of_which_eV": {"zero-point": -0.11, "spin–orbit": 0.0}}]}], "notes": ["In ωB97M-V the lowest dissociative ionisation here is e⁻ + Y(vinyl)3 → Y(vinyl)2⁺ + C2H3 + 2 e⁻, at 8.85 eV. It's the lowest in the other methods too.", "In ωB97M-V the lowest dissociative attachment here is e⁻ + Y(vinyl)3 → Y(vinyl)2⁻ + C2H3, at 2.89 eV. It's the lowest in the other methods too."]}, "structures": [{"species": "Y(vinyl)3", "spin": "singlet", "in_ωB97X-D3(BJ)": {"parts": [{"part": "Y", "count": 1, "Hirshfeld_charge_e": 0.68}, {"part": "vinyl", "count": 3, "distances_Å": {"Y–C": 2.31}, "Hirshfeld_charge_e": -0.23}], "angles_degrees": {"C–Y–C": [118, 119, 123]}, "zero_point_energy_eV": 3.317, "atoms_Å": "Y 0.000 0.000 0.000; C -1.422 -0.502 -2.159; C -0.184 0.001 -2.303; H -1.933 -0.578 -1.161; H -2.099 -0.862 -2.946; H 0.194 0.054 -3.331; C 0.126 -2.065 1.634; C 1.272 -1.548 1.154; H -0.001 -2.982 2.226; H -0.869 -1.563 1.496; H 2.184 -2.113 1.385; C -0.576 2.499 0.634; C -1.299 1.501 1.173; H 0.142 2.335 -0.213; H -0.607 3.566 0.894; H -1.999 1.788 1.967"}}, {"species": "Y(vinyl)3⁺", "spin": "doublet", "⟨S²⟩_in_ωB97M-V": 0.76, "starts_relaxed": {"by the learned potential": 36, "by DFT": 4}, "in_ωB97X-D3(BJ)": {"parts": [{"part": "Y", "count": 1, "Hirshfeld_charge_e": 0.92, "Hirshfeld_spin": 0.28}, {"part": "vinyl", "count": 2, "distances_Å": {"Y–C": 2.58}, "Hirshfeld_charge_e": 0.08, "Hirshfeld_spin": 0.35}, {"part": "vinyl", "count": 1, "distances_Å": {"Y–C": 2.222}, "Hirshfeld_charge_e": -0.07, "Hirshfeld_spin": 0.01}], "angles_degrees": {"C–Y–C": [32, 130]}, "zero_point_energy_eV": 3.461, "atoms_Å": "Y 0.000 0.000 0.000; C -1.178 -1.401 -1.648; C 0.024 -2.102 -1.495; H -1.953 -1.430 -0.864; H -1.539 -1.128 -2.643; H 0.643 -2.260 -2.386; C 0.040 -2.244 1.013; C 0.595 -2.498 -0.247; H 0.549 -2.574 1.921; H -1.043 -2.062 1.127; H 1.603 -2.926 -0.286; C -0.981 2.097 1.124; C -1.691 0.960 1.074; H 0.056 2.189 0.688; H -1.265 3.061 1.565; H -2.691 0.948 1.520"}}, {"species": "Y(vinyl)3⁻", "spin": "doublet", "⟨S²⟩_in_ωB97M-V": 0.75, "starts_relaxed": {"by the learned potential": 36, "by DFT": 3}, "in_ωB97X-D3(BJ)": {"parts": [{"part": "Y", "count": 1, "Hirshfeld_charge_e": 0.23, "Hirshfeld_spin": 0.88}, {"part": "vinyl", "count": 2, "distances_Å": {"Y–C": 2.371}, "Hirshfeld_charge_e": -0.4, "Hirshfeld_spin": 0.03}, {"part": "vinyl", "count": 1, "distances_Å": {"Y–C": 2.396}, "Hirshfeld_charge_e": -0.43, "Hirshfeld_spin": 0.03}], "angles_degrees": {"C–Y–C": [108, 111]}, "zero_point_energy_eV": 3.25, "atoms_Å": "Y 0.000 0.000 0.000; C -1.605 -1.037 -2.210; C -0.736 -0.006 -2.254; H -1.757 -1.629 -1.284; H -2.229 -1.391 -3.050; H -0.663 0.502 -3.230; C -0.498 -2.283 2.100; C 0.075 -2.228 0.879; H -0.588 -3.199 2.712; H -0.930 -1.385 2.577; H 0.459 -3.201 0.521; C -1.425 2.489 0.546; C -1.485 1.350 1.263; H -0.818 2.562 -0.381; H -1.950 3.432 0.781; H -2.126 1.396 2.159"}}], "run_times": ["ωB97X-D3(BJ) relaxations of a neutral species, with its vibrations, and its single points in four functionals and with spin–orbit coupling, and its ions at that structure, its Hartree–Fock orbitals and its dipole in small fields, in PySCF, 2 runs (11 to 16 atoms): 636 to 685 s each on 8 vCPUs (AMD EPYC, Intel Xeon).", "CCSD(T) in a quadruple-zeta basis, in PySCF, 11 runs (11 to 16 atoms): 141 to 6,264 s each on 16 vCPUs (AMD EPYC, Intel Xeon).", "search over the ions' shapes, conformers and spins, with the learned potential OrbMol-v2, 3 runs (5 to 16 atoms): 47 to 119 s each on 4 vCPUs (AMD EPYC).", "ωB97X-D3(BJ) relaxations of a cation, with its vibrations, and its single points in four functionals and with spin–orbit coupling, in PySCF, 2 runs (11 to 16 atoms): 507 to 734 s each on 8 vCPUs (AMD EPYC, Intel Xeon).", "ωB97X-D3(BJ) relaxations of an anion, with its vibrations, and its single points in four functionals and with spin–orbit coupling, in PySCF, 2 runs (11 to 16 atoms): 974 to 1,272 s each on 8 vCPUs (AMD EPYC).", "ωB97X-D3(BJ) relaxations of a neutral species, with its vibrations, and its single points in four functionals and with spin–orbit coupling, and its ions at that structure, its Hartree–Fock orbitals and its dipole in small fields, in PySCF (5 atoms): 86 s on 4 vCPUs (AMD EPYC).", "CCSD(T) in a quadruple-zeta basis, in PySCF, 3 runs (5 atoms): 15 to 20 s each on 4 vCPUs (AMD EPYC).", "ωB97X-D3(BJ) relaxations of a cation, with its vibrations, and its single points in four functionals and with spin–orbit coupling, in PySCF (5 atoms): 48 s on 4 vCPUs (AMD EPYC).", "ωB97X-D3(BJ) relaxations of an anion, with its vibrations, and its single points in four functionals and with spin–orbit coupling, in PySCF (5 atoms): 56 s on 4 vCPUs (AMD EPYC)."]}